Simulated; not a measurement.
{"formula": "Ga2TeS2", "space_group": "I4_1md", "property": "Raman spectrum", "method": {"name": "harmonic modes at Γ, from force constants by displacements in r²SCAN+rVV10, and Born charges and Raman tensors by perturbation theory in r²SCAN, with Placzek's formula for a powder's areas at 532 nm and 300 K, off resonance", "program": "The DFT code, with our own scripts for the modes, their symmetries and their areas", "known_error": "In our tests on 40 insulators, half of 110 measured Raman lines were met within 1.4%, and nine in ten within 7%; the line of largest area was the one that is measured strongest in 8 of 10 crystals (whose spectra we took from memory), and no efficiency was set against a measured one."}, "notes": ["Strongest means of largest area. Widths aren't calculated, and a narrow line may stand taller.", "Only a few kinds of bond are examined in naming a mode's motion, so it may also stretch others.", "Polar modes are given at their transverse frequencies, with only the Raman area that is scattered within about 15 cm⁻¹ of those. Their longitudinal and oblique waves scatter at other frequencies, and are left out of the lines, the total and the shares.", "The values leave out spin–orbit coupling.", "The remaining notes are on the crystal's structure and ground state.", "The gap in r²SCAN+rVV10 is typically 20 to 30% too narrow, by our tests.", "With spin–orbit coupling a gap in r²SCAN+rVV10 is usually too narrow, so it needn't be nearer the real one than the gap without."], "caution": "Some of these results are doubtful; see the notes after them.", "structure": {"cell": {"a": 7.079, "c": 10.117}, "sites": [["Ga", "8b", 0, 0.2222, 0], ["Te", "4a", 0, 0, 0.5883], ["S", "8b", 0, 0.2579, 0.2248]], "relaxed_in": "r²SCAN+rVV10", "starting_structure": "a calculated one from the Materials Project"}, "values": {"lines_allowed_by_symmetry": 18, "strongest_line_cm-1": 214, "strongest_line_percent_of_area": 41, "strongest_line_efficiency_1e-9_per_cm_per_sr": 2200, "total_efficiency_1e-9_per_cm_per_sr": 5500, "lines": [{"frequency_cm-1": 55, "symmetry": "E", "area_percent_of_strongest": "<1", "kinetic_energy_and_motion": "Te 85%"}, {"frequency_cm-1": 65, "symmetry": "B2", "area_percent_of_strongest": 9, "kinetic_energy_and_motion": "Ga 74%, S 26%"}, {"frequency_cm-1": 72, "symmetry": "E", "area_percent_of_strongest": 21, "kinetic_energy_and_motion": "Ga 58%, Te 29%"}, {"frequency_cm-1": 80, "symmetry": "B1", "area_percent_of_strongest": 19, "kinetic_energy_and_motion": "Te 74%, Ga 23%"}, {"frequency_cm-1": 114, "symmetry": "E", "area_percent_of_strongest": 6, "kinetic_energy_and_motion": "Ga 61%, S 37%"}, {"frequency_cm-1": 128, "symmetry": "A1", "area_percent_of_strongest": 34, "kinetic_energy_and_motion": "Ga 48%, Te 41%"}, {"frequency_cm-1": 201, "symmetry": "B1", "area_percent_of_strongest": "<1", "kinetic_energy_and_motion": "Ga 65%, S 29%"}, {"frequency_cm-1": 203, "symmetry": "E", "area_percent_of_strongest": 21, "kinetic_energy_and_motion": "Te 45%, Ga 41%"}, {"frequency_cm-1": 214, "symmetry": "A1", "area_percent_of_strongest": 100, "kinetic_energy_and_motion": "Ga 50%, S 30%, Te 20%"}, {"frequency_cm-1": 229, "symmetry": "B1", "area_percent_of_strongest": "<1", "kinetic_energy_and_motion": "Ga 71%, Te 19%"}, {"frequency_cm-1": 260, "symmetry": "B2", "area_percent_of_strongest": 6, "kinetic_energy_and_motion": "S 74%, Ga 26%; stretches Ga–S"}, {"frequency_cm-1": 271, "symmetry": "E", "area_percent_of_strongest": 3, "kinetic_energy_and_motion": "S 72%, Ga 28%; stretches Ga–S"}, {"frequency_cm-1": 321, "symmetry": "E", "area_percent_of_strongest": 1, "kinetic_energy_and_motion": "S 63%, Ga 37%; stretches Ga–S"}, {"frequency_cm-1": 329, "symmetry": "B1", "area_percent_of_strongest": "<1", "kinetic_energy_and_motion": "S 69%, Ga 31%; stretches Ga–S"}, {"frequency_cm-1": 331, "symmetry": "A1", "area_percent_of_strongest": 5, "kinetic_energy_and_motion": "S 80%, Ga 20%; stretches Ga–S"}, {"frequency_cm-1": 342, "symmetry": "E", "area_percent_of_strongest": 5, "kinetic_energy_and_motion": "S 78%, Ga 22%; stretches Ga–S"}, {"frequency_cm-1": 358, "symmetry": "A1", "area_percent_of_strongest": 14, "kinetic_energy_and_motion": "S 60%, Ga 39%; stretches Ga–S"}, {"frequency_cm-1": 392, "symmetry": "B1", "area_percent_of_strongest": "<1", "kinetic_energy_and_motion": "S 89%; stretches Ga–S"}], "optical_modes_by_where_symmetry_allows_them": {"Raman": "5B1 + 2B2", "Raman and infrared": "4A1 + 7E", "neither Raman nor infrared": "2A2"}, "mean_electronic_permittivity": 6.01}, "ground_state": {"method": "r²SCAN+rVV10", "program": "dft", "energy_above_hull_meV_per_atom": 0, "magnetic_order": "none"}, "notes_on_the_results": {"notes": ["In the vibration at 214 cm⁻¹, with the largest move of an atom taken as 0.1 Å, the first-order changes of length include −0.01 to +0.05 Å for Ga–S (2.29 to 2.34 Å long, and changing most at 2.29) and +0.12 Å for Ga–Te (2.56 Å long).", "With a least direct gap of only 2.56 eV in r²SCAN+rVV10, the Raman strengths are rough, and in our test a gap of 1.2 eV gave ZnO the wrong strongest line. They grow fast as a gap narrows, so any error in the gap shows in them, and a laser of 2.33 eV that is near the real gap, or above it, gives other strengths, by resonance.", "A separate calculation of its harmonic spectrum, by frozen waves, found no imaginary mode at its own wavevectors."]}, "run_times": {"this_property": ["r²SCAN+rVV10 finite-difference Γ-point phonons with their ground state (10 atoms, 75 k-points): 43 s on 16 vCPUs (AMD EPYC).", "r²SCAN DFPT permittivity and Born charges with their ground state (10 atoms, 75 k-points, further k-points of its own for the field's response): 14 s on 16 vCPUs (AMD EPYC).", "r²SCAN DFPT Raman tensors and χ⁽²⁾ with their ground state (10 atoms, 4×4×4 k-mesh, further k-points of its own for the field's response): 1.7 min on 16 vCPUs (AMD EPYC).", "Together these used 42 vCPU-minutes."]}}